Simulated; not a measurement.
{"material": "amorphous Al₉₁Mg₉ oxide", "nominal_atomic_percent": {"Al": 37.07, "Mg": 3.67, "O": 59.27}, "how_its_cells_were_made": "The learned potential PET-MAD-S 1.6 cooled 6 melts of about 102 atoms (starting temperature 2900 to 3300 K) at 63 to 73 K/ps, with its pressure corrected to DFT's, to 45% of their starting temperature, and then to 300 K in a few ps. VASP, in r²SCAN+rVV10 without spin, then relaxed each glass's atoms and volume at 0 K. Springs kept the hot anions from pairing. So fast a quench leaves more disorder than a real glass has, and the composition may really crystallise or unmix.", "cell": "Number 2 of 6. One cell's values scatter about the glass's.", "atoms_in_the_cell": {"Al": 38, "Mg": 4, "O": 61}, "structure": {"method": "A learned potential's quench, last relaxed in r²SCAN+rVV10 by our DFT code.", "cubic_cell_side_angstrom": 10.391, "positions_angstrom": {"Al": [[0.22, 3.18, 0.7], [2.81, 6.23, 7.37], [0.28, 2.98, 6.33], [4.82, 2.87, 4.3], [5.72, 4.23, 7.0], [3.83, 4.02, 2.26], [8.59, 3.97, 8.97], [3.94, 5.81, 5.04], [3.23, 2.29, 7.2], [3.96, 0.13, 9.8], [5.19, 0.42, 2.26], [5.1, 7.7, 8.77], [7.63, 9.64, 7.3], [2.57, 5.29, 0.24], [9.31, 8.42, 0.7], [10.38, 7.66, 8.11], [7.72, 4.25, 5.29], [1.58, 10.31, 8.56], [7.45, 6.42, 0.52], [1.34, 7.34, 4.5], [5.54, 0.22, 5.28], [0.42, 9.92, 3.18], [3.43, 9.17, 3.81], [8.28, 0.64, 2.03], [4.97, 8.19, 6.18], [2.38, 1.26, 1.8], [8.97, 6.26, 3.2], [7.57, 6.57, 7.99], [9.67, 2.71, 3.62], [1.09, 4.59, 8.41], [7.15, 3.75, 2.28], [8.34, 9.09, 4.63], [1.57, 8.3, 0.46], [1.97, 1.86, 4.39], [0.23, 10.08, 6.22], [1.12, 4.66, 3.26], [6.19, 1.71, 8.18], [9.28, 0.98, 9.54]], "Mg": [[6.73, 9.84, 10.16], [5.66, 4.33, 9.91], [6.27, 7.71, 3.45], [4.46, 7.72, 1.29]], "O": [[2.3, 5.0, 2.08], [6.0, 6.22, 9.05], [3.84, 7.7, 7.54], [6.7, 0.24, 1.53], [0.5, 8.82, 1.78], [9.17, 2.68, 10.11], [8.95, 6.8, 1.55], [5.51, 3.29, 2.59], [3.9, 0.76, 1.12], [0.95, 1.26, 5.87], [8.87, 10.01, 6.06], [8.94, 9.92, 3.21], [2.37, 6.42, 5.6], [5.1, 7.07, 4.86], [0.9, 6.25, 7.67], [8.19, 2.29, 2.64], [0.92, 4.5, 10.18], [9.13, 10.37, 0.6], [10.24, 3.84, 2.32], [2.91, 2.52, 2.9], [3.07, 0.82, 8.23], [1.01, 9.02, 7.42], [6.31, 0.64, 6.77], [1.05, 3.49, 4.62], [0.24, 6.11, 3.84], [7.25, 5.34, 6.65], [8.49, 5.71, 9.24], [7.84, 0.38, 8.68], [7.73, 8.15, 10.27], [6.11, 6.82, 1.71], [7.22, 4.55, 0.74], [8.18, 7.44, 4.17], [4.06, 4.33, 0.54], [7.91, 4.82, 3.58], [6.61, 9.27, 4.89], [3.5, 2.1, 5.43], [2.3, 0.07, 3.28], [6.15, 3.42, 5.42], [2.81, 5.28, 8.84], [2.3, 9.68, 10.03], [6.99, 3.36, 8.43], [4.79, 9.12, 2.7], [0.15, 8.01, 9.83], [5.49, 0.92, 9.52], [4.32, 5.25, 6.67], [0.12, 0.8, 8.37], [4.87, 8.87, 10.02], [6.25, 8.36, 7.48], [1.82, 3.35, 7.29], [2.78, 7.07, 0.49], [4.79, 2.87, 7.76], [8.7, 7.92, 7.57], [9.08, 3.09, 5.29], [5.32, 1.16, 3.86], [3.98, 4.48, 4.0], [2.62, 7.72, 3.42], [0.34, 1.33, 3.36], [0.51, 8.95, 4.75], [4.09, 9.56, 5.43], [1.2, 1.77, 0.7], [9.89, 3.84, 7.75]]}}, "density": {"method": "The volume that VASP's r²SCAN+rVV10 gave after the learned potential's quench.", "known_error": "It was 4% from the measured density (root mean square) in 45 oxide glasses and dense films.", "g_per_cm3": 3.11}, "thermal_conductivity": {"method": "Calculated by the harmonic theory of Allen and Feldman, in r²SCAN+rVV10 without spin, by our plane-wave PAW DFT code. That relaxed the cell's atoms again at its volume, to 0.003 eV/Å, and found its force constants by perturbation theory, at 500 eV and Γ. They were interpolated to 4×4×4 wavevectors, with the long-ranged forces of the Born charges. A mode's diffusivity sums its couplings to the others by the heat flux, and we gave that sum's delta function a Gaussian's standard deviation of 1.5 meV, which is four spacings of the lower half of the modes. The modes have Bose–Einstein statistics, and the structure is frozen at every temperature. Anharmonicity, the long free paths of sound waves, any electrons' heat and a film's interfaces are left out.", "known_error": "It usually reads low, and it failed its check on films. For about 55 bulk oxide glasses at room temperature, it gave a median 0.8 of the measured value, and 0.65 to 1.1 for eight in ten. About a quarter of those were measured as diffusivities, which we multiplied by our own heat capacities. For 19 oxide and nitride films the median was 0.8 too, but that range was 0.5 to 1.6, and it predicted the changes between one laboratory's films no better than assuming none. In–Zn and In–Ga–Zn oxides read 0.45 to 0.75, and no oxide of Hf or Zr could be checked. Other temperatures are nearly unchecked, and the cold values can be much lower still, as Si₃N₄'s was at 100 K.", "at_300_k_w_per_m_k": 1.53, "along_x_y_and_z_at_300_k_w_per_m_k": [1.59, 1.34, 1.65], "by_temperature_w_per_m_k": {"100 K": 0.573, "150 K": 0.922, "200 K": 1.19, "250 K": 1.38, "300 K": 1.53, "400 K": 1.71, "500 K": 1.81, "600 K": 1.88}}, "dielectric_response": {"method": "Perturbation theory in r²SCAN+rVV10 by our DFT code, on a shifted 2×2×2 mesh, with the ions' part from the harmonic modes at Γ. One soft mode can dominate that part in a cell.", "known_error": "These weren't themselves checked against measurements. In 356 oxide cells both constants were a median 2% above those of a method in VASP, whose static constant erred by about 25% against measured oxides. That one was 1.6 to 1.8 times too high for five of nine films with much La or Zr, and only 0.4 to 0.6 of the four highest measured constants, those of Nb₂O₅, SrTa₂O₆, LaLuO₃ and a bismuth borate.", "electronic_dielectric_constant": 2.8, "static_dielectric_constant": 9.06, "mean_born_charges_e": {"Al": 2.73, "Mg": 2.0, "O": -1.83}}, "run_times": ["r²SCAN+rVV10 relaxation, perturbation theory with a field and Allen–Feldman sums in our DFT code (103 atoms): 370 s on 16 vCPUs (AMD EPYC)."]}